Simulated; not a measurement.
{"formula": "SrFeF5", "space_group": "Immm", "property": "orbital make-up of the electronic states", "method": {"name": "r²SCAN+U (U = 2.5 eV on Fe), with Löwdin's projections of the states", "program": "our DFT code", "known_error": "In our tests on eleven compounds of Cr to Ni, VASP's U, which acts on other orbitals than our DFT code's, gave the d states 1 to 9 points more of the valence edge, in one made the lowest empty state another band's, and moved the d states' centre up by up to 0.4 eV and the anion's p down by up to 0.6 in the five where those were compared, while another choice of orbitals often changes a share by 10 to 60% of itself."}, "notes": ["Our DFT code projects the states on free atoms' orbitals, made orthogonal by Löwdin's method, and our own script averages over energy, so counts and shares are approximate.", "A shell's centre is the mean energy of the middle 80% of its filled states, over all its element's atoms, and its marks are the means around their 10% and 90% points. Its count includes its share of the bonds, so a formally empty shell has one too.", "What a shell has below the lowest energy that is counted, as in the 2s bands of N, O and F, is left out, so its count can be short.", "Energies are from the valence-band top, and states are counted down to −12 eV. A shell may have gaps between its marks, so its centre is a mean and needn't be a level. Weight in a distant band can pull a mark far out, and the centre too.", "The U lowers the filled states of the shell that it acts on and raises the empty ones, so these figures depend on its size.", "The shares of the highest filled and the lowest empty state are means over any states that are degenerate with them. Those within 0.3 eV can differ, since a flatter band nearby can outweigh that state.", "The rest of the states lies in shells that aren't named, such as most elements' outer s, or in no orbital, as between the atoms. Most metals' empty p shells aren't projected on, so their neighbours' counts and shares take in part of that weight.", "The empty d shell of Sr is projected on for the shares, and not for the counts.", "The d shell of Sr is wide enough to take in part of the neighbours' states, so its weight in the filled states can be too high.", "The remaining notes are on the crystal's structure and ground state.", "In our tests on five chlorides and bromides, the gap in r²SCAN with a U was up to 1.5 eV too narrow. We have tested no fluoride, whose gap may be several eV too narrow.", "r²SCAN+U can choose the wrong magnetic order, or give one to a crystal that really has none."], "structure": {"cell": {"a": 3.977, "b": 6.771, "c": 8.512}, "sites": [["Sr", "2a", 0, 0, 0], ["Fe", "2c", 0.5, 0.5, 0], ["F", "2d", 0.5, 0, 0.5], ["F", "4h", 0, 0.2882, 0.5], ["F", "4i", 0, 0, 0.2782]], "relaxed_in": "r²SCAN+U (U = 2.5 eV on Fe)", "starting_structure": "a calculated one from the Open Quantum Materials Database"}, "values": {"filled_shells": {"Fe 3d": {"electrons_per_atom": 5.5, "centre_eV": -5.15, "lower_mark_eV": -6.4, "upper_mark_eV": -1.3}, "F 2p": {"electrons_per_atom": 5.7, "centre_eV": -2.16, "lower_mark_eV": -4.1, "upper_mark_eV": -1.1}}, "shares_within_0.3_eV_of_the_valence_band_top_percent": {"F 2p": 69, "Fe 3d": 27, "Sr 4d": 1, "the rest": 3}, "shares_within_0.3_eV_of_the_conduction_band_bottom_percent": {"Fe 3d": 92, "F 2p": 7}, "shares_of_the_highest_filled_state_percent": {"F 2p": 71, "Fe 3d": 26, "the rest": 3}, "shares_of_the_lowest_empty_state_percent": {"Fe 3d": 94, "F 2p": 5}}, "ground_state": {"method": "r²SCAN+U", "program": "our DFT code", "energy_above_hull_meV_per_atom": 45, "magnetic_order": "antiferromagnetic"}, "notes_on_the_results": {"notes": ["The remaining notes are on the crystal's structure and ground state.", "The crystal's relaxation began in space group P-1 with 7 atoms in the primitive cell, and ended within 0.03 Å of the higher symmetry of space group Immm.", "The crystal lies 45 meV per atom above another structure of this formula, a measured one (COD 1525539) in space group P2_1/c."]}, "run_times": {"this_property": ["Our DFT code, r²SCAN+U single point with density of states, 2 runs (14 atoms, 100 k-points, 968-point k-mesh for the density of states, spin-polarised): 1.8 to 2.6 min each on 16 vCPUs (Intel Xeon).", "Of these, the runs added for the analysis of the shells (methods run: r²SCAN+U) used 41 vCPU-minutes.", "Of these, the runs added for the analysis of the band edges (methods run: r²SCAN+U) used 29 vCPU-minutes.", "A calculation may also rest on runs that weren't added for it."]}}